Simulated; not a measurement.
{"formula": "Sc3Au2In2", "space_group": "Cmmm", "property": "Mössbauer parameters", "of": {"nucleus": "197Au"}, "method": {"name": "r²SCAN", "program": "dft", "known_error": "Those of linear gold(I) were 11 to 38% too small, and those of square-planar gold(III) up to 1.9 mm/s off, most of all where the measured one is near zero. These runs use the DFT code's usual PAW data, as the ground state did."}, "notes": ["The hyperfine field rests on the calculated magnetic order, leaves out its orbital and dipolar parts, which can be as large, and isn't given as a value. It has hardly been tested at this nucleus, and may be several times off.", "Spin–orbit coupling is left out, which can move the gradients at and beside Au and In. In our tests it moved some heavy elements' by next to nothing, and Bi's in Bi₂Se₃ by over half.", "The gradients are those of the magnetic state, whose order, uneven filling of the orbitals or slight distortion can give a site a gradient or an asymmetry that the structure's symmetry forbids.", "The line was fitted to shifts from −1.47 to +2.45 mm/s, so one outside that range may be further off.", "The remaining notes are on the crystal's structure and ground state.", "r²SCAN can give a metal moments that are too large, or that the real one lacks, and can choose the wrong order."], "structure": {"cell": {"a": 4.314, "b": 21.087, "c": 3.228}, "sites": [["Sc", "2a", 0, 0, 0], ["Sc", "4i", 0, 0.162, 0], ["Au", "4j", 0, 0.2898, 0.5], ["In", "4j", 0, 0.4229, 0.5]], "relaxed_in": "r²SCAN", "starting_structure": "a calculated one from the Alexandria database"}, "values": {"sites": {"Au": {"isomer_shift_mm_per_s": null, "quadrupole_splitting_mm_per_s": 3.76, "Vzz_1e21_V_per_m2": 35.4, "asymmetry": 0.13, "Vzz_axis": "along c", "contact_hyperfine_field_T": null}}}, "ground_state": {"method": "r²SCAN", "program": "dft", "energy_above_hull_meV_per_atom": 87, "magnetic_order": "antiferromagnetic"}, "notes_on_the_results": {"notes": ["The parameters are for atoms at rest. Velocities are for the γ ray of 77.3 keV. The splitting has the sign of eQVzz, for the ground level's tabulated quadrupole moment Q of +547 mb (Stone, IAEA, INDC(NDS)-0833, 2021).", "At Au the isomer shift comes out as +5.02 mm/s.", "At Au the calculation gives a contact hyperfine field of size 1.1 T.", "By Löwdin's projections in the DFT code, Au's d orbitals hold 9.61 electrons, and dxy + dx²−y² − (dxz + dyz)/2 − dz² is −0.04, with z along the axis of Vzz. These counts move charge from anions to cations, so they compare only between sites with like neighbours, and to about 0.03 electron. A positive imbalance makes Vzz more positive, but uneven p orbitals, which aren't counted, often outweigh it.", "The isomer shift is against a source in Pt, from the density at the nucleus by a straight line that is fitted to the measured shifts of 12 sites. It misses those by nearly a fifth of their range, so the shift isn't given as a value."]}, "run_times": {"this_property": ["r²SCAN single point with electric field gradients (14 atoms, 660 k-points, spin-polarised): 3.5 min on 16 vCPUs (Intel Xeon).", "r²SCAN single point with electric field gradients on a coarser k-mesh as a check (14 atoms, 300 k-points, spin-polarised): 69 s on 16 vCPUs (Intel Xeon).", "r²SCAN single point (14 atoms, 312 k-points, spin-polarised): 30 s on 16 vCPUs (AMD EPYC).", "Together these used 82 vCPU-minutes."]}}